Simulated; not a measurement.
{"series": "Loss of NHEt from MCl2(NHEt) as a radical, in the gas", "what_changes": "the central atom, M", "about": "These values are gathered from the members' own records, and the series may have further members that aren't given here. A pair of members is compared in the methods that have both. The methods disagree on it if two put it in opposite orders, each by more than any stated margin, and it's otherwise too close to tell if one is within that margin. Signs are counted likewise. A percentage is null where the mean size is within the margin. Agreement between methods doesn't show that they're right.", "quantities": [{"quantity": "the reaction's enthalpy at 298 K, in kJ/mol", "methods_and_checks": ["Single points, in Gaussian bases, on PBE0-D3(BJ) structures, with shared vibrational and spin–orbit terms. CCSD(T) is in a triple-zeta basis, with MP2's correction to quadruple zeta. A member may never have been made. The check that follows covers only the members that are marked as within it. On 36 measured main-group bond enthalpies (nearly all to H, halogens or alkyls, and none of them to Ga or In), ωB97M-V is off by a mean of 10 kJ/mol (3.1%), and passes the marks that were set beforehand."], "members": [{"member": "BCl2(NHEt)", "ωB97M-V": 553.1, "PBE0-D3(BJ)": 531.4, "r²SCAN-D4": 510.1, "ωB97M(2)": 554.0, "CCSD(T)": 545.3}, {"member": "AlCl2(NHEt)", "ωB97M-V": 421.8, "PBE0-D3(BJ)": 395.7, "r²SCAN-D4": 388.7, "ωB97M(2)": 420.9, "CCSD(T)": 421.3}, {"member": "GaCl2(NHEt)", "ωB97M-V": 331.6, "PBE0-D3(BJ)": 319.8, "r²SCAN-D4": 309.9, "ωB97M(2)": 344.0, "CCSD(T)": 346.9}, {"member": "InCl2(NHEt)", "ωB97M-V": 259.3, "PBE0-D3(BJ)": 243.7, "r²SCAN-D4": 233.3, "ωB97M(2)": 267.1, "CCSD(T)": 264.9}], "agreement": {"margin": 4.0, "all methods": {"on_each_member's_sign": {"agree": 4, "disagree": 0}, "on_each_pair's_order": {"agree": 6, "disagree": 0}}, "PBE0-D3(BJ) against ωB97M-V": {"on_each_member's_sign": {"agree": 4, "disagree": 0}, "on_each_pair's_order": {"agree": 6, "disagree": 0}, "mean_difference": -18.8, "mean_absolute_difference_as_percent_of_the_mean_size": 4.8, "mean_absolute_difference_in_changes_between_members_as_percent_of_their_mean_size": 5.0}, "r²SCAN-D4 against ωB97M-V": {"on_each_member's_sign": {"agree": 4, "disagree": 0}, "on_each_pair's_order": {"agree": 6, "disagree": 0}, "mean_difference": -31.0, "mean_absolute_difference_as_percent_of_the_mean_size": 7.9, "mean_absolute_difference_in_changes_between_members_as_percent_of_their_mean_size": 7.3}, "ωB97M(2) against ωB97M-V": {"on_each_member's_sign": {"agree": 4, "disagree": 0}, "on_each_pair's_order": {"agree": 6, "disagree": 0}, "mean_difference": 5.05, "mean_absolute_difference_as_percent_of_the_mean_size": 1.4, "mean_absolute_difference_in_changes_between_members_as_percent_of_their_mean_size": 4.8}, "CCSD(T) against ωB97M-V": {"on_each_member's_sign": {"agree": 4, "disagree": 0}, "on_each_pair's_order": {"agree": 6, "disagree": 0}, "mean_difference": 3.15, "mean_absolute_difference_as_percent_of_the_mean_size": 1.9, "mean_absolute_difference_in_changes_between_members_as_percent_of_their_mean_size": 7.8}}}, {"quantity": "the length of the bond that breaks, in Å", "methods_and_checks": ["Relaxed in PBE0-D3(BJ), in the DFT code. On 33 measured gas-phase bond lengths, PBE0-D3(BJ) is off by a mean of 0.009 Å (0.5%), and passes the marks that were set beforehand."], "members": [{"member": "BCl2(NHEt)", "PBE0-D3(BJ)": 1.383}, {"member": "AlCl2(NHEt)", "PBE0-D3(BJ)": 1.747}, {"member": "GaCl2(NHEt)", "PBE0-D3(BJ)": 1.782}, {"member": "InCl2(NHEt)", "PBE0-D3(BJ)": 1.999}]}]}